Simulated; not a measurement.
{"title": "A matched pair for the selective deposition of HfO₂: Hf(NMe₂)₄, with aniline as the inhibitor, on hydroxylated SiGe and on HfO₂", "precursor": "Hf(NMe₂)₄ [tetrakis(dimethylamido)hafnium]", "inhibitor": "aniline", "co-reactant": "H₂O [water]", "series": ["Selective deposition: Hf(NMe₂)₄ [tetrakis(dimethylamido)hafnium], after aniline, on two surfaces. The first is each member in turn, and the second is amorphous HfO₂ with 6.7 OH per nm²"], "method": "Plane-wave PAW DFT, on periodic slabs. Learned potentials quenched any glass and proposed the poses and paths, and r²SCAN+rVV10 refined the lowest, so it gives the structures, bond lengths and charges. The other functionals' energies are single points on those structures, with hybrids only where the slab has a gap. A lower pose or path may exist, and only a few sorts of first reaction were searched. On a layer those were up to three sorts at what is left of the surface, and one attack on the inhibitor.", "known_errors": "Such calculations failed our test of whether they predict a measured selectivity. A kinetic rule, which we fixed beforehand, turned their energies into a call of growth on one surface, on the other, or with no selectivity. It was right for 22 of 50 published cases (44%), where always saying “no selectivity” is right for 25. Of the 25 selective cases it got 6 and had 3 backwards, and it called 9 of the other 25 selective. Where all the functionals agreed it was right for 19 of 38. On 24 further cases it got 11, as does that same guess. This tests the slabs, the energies and that rule together, and says nothing of any one energy's accuracy. The simpler comparisons of rates that are given here weren't tested themselves, and neither they nor the methods' agreement should be read as a forecast of whether or where a film grows. Each surface is one small, ideal patch, which is taken to stay as it is. A rate is that of the most reactive site that was found, however scarce, so a face with few such sites can seem as reactive as one with many. Steps, grain boundaries, dirt, later reactions, the precursor's decomposition in the gas and the growth of nuclei are left out, so a ratio of first steps' rates isn't a film's selectivity. This method's transition states missed our check against measurements: r²SCAN+rVV10 put 18 of 19, mostly of small molecules on silicon and metals, lower against the gas than experiments do, and was off by 0.38 eV on average (76% of their mean size, or 3.7 decades in a rate at 250 °C), and rev-vdW-DF2 by 0.30 eV (59%). A second check judged r²SCAN+rVV10's mean errors by pass marks that we fixed beforehand. Its measurements are mostly of small molecules, and its desorptions mostly of weakly bound ones, near 200 K. The 55 free-energy barriers to desorption from metals were 22% off, mostly too high, which passes, but is no better than guessing one value for all (rev-vdW-DF2 was 30% off, mostly too low, and misses). Without Au and Ag r²SCAN+rVV10's error is 32%, which would miss. The 31 on bare oxides and graphite were 18% off, which passes (rev-vdW-DF2 was 29% off, and misses). The 20 prefactors of desorption were 1.5 decades off, mostly too high, which only just passes, but is no better than guessing one value for all. The 16 free-energy barriers to a first reaction on metals were 26% off, mostly too low, which misses (rev-vdW-DF2 was 26% off, mostly too low, and misses). The 14 free-energy barriers to a layer's decomposition on metals were 51% off, mostly too high, which misses, and is no better than guessing one value for all (rev-vdW-DF2 was 50% off, and misses). The worst was four times too high, in a perfect layer that left its fragments no free site, and 3 more layers gave no value. The 10 chances that a precursor reacts at a collision were 4.2 decades off, too high in 8, which misses, and is no better than guessing one value for all (rev-vdW-DF2 was 4.0 decades off, too high in 8, and misses). About half of those references are our estimates from the dose that saturates a face, whereas the calculation is for its best site. The 12 chances that H₂ or CH₄ reacts at a collision with a metal were 1.6 decades off, too high in 12, which passes (rev-vdW-DF2 was 1.0 decades off, too high in 10, and passes). The 43 full layers' densities were 27% off, which misses. On metals the outcome was right for 42 of 43 molecules that react on heating, and 18 of 27 that leave whole, which misses. Another 5 of its slowest cases hadn't ended. No rate was checked for a precursor of Mo, Ru or Hf, on a native oxide, or for any precursor on a layer.", "definitions": "Energies are electronic ones, in eV, with no zero-point term. A binding energy, a top and a reaction energy count from the surface and the molecule apart, and are negative where they lie lower. A reaction's top is its highest saddle, or what stands in for one, and its products may lie higher still. Its barrier is that top above the whole molecule's bound state, as it's given. No barrier was searched between that state and the gas or a path's start, so the desorption barrier is taken as the binding's size. A reaction's values are those of the site where its path was followed, and its product may lie lower at another. A table of the fastest reaction's rates takes each method's own fastest at each temperature. But on a layer each reaction's way in from the gas was followed too, and gives the top where it's the harder step. A layer's loss counts from the intact layer, with any co-reactant apart. It's that of one of the better-held molecules, so a weaker one may go sooner, and the last ones later. A method that has no value for it is given r²SCAN+rVV10's in the fates. Those and the uptakes are a freshly dosed layer's, before any co-reactant. A star marks what is bound to the surface, and ·H a molecule or ligand that has taken up a hydrogen.", "rates": {"about": "Rates are by transition-state theory, from each named method's energies on r²SCAN+rVV10's structures, with a value for each temperature. The spread is the range of the methods' logarithms. rev-vdW-DF2 and optB88-vdW are close kin, so their agreement shows little. Gases are ideal, with their translation, rigid rotation, symmetry number and spin. Calculated vibrations are r²SCAN+rVV10's harmonic ones, of the whole molecule and of the surface's light atoms that it engages. A small imaginary one counts as real, and any under 50 cm⁻¹ is raised to that. Estimated vibrations come from a rule of ours, which turns a gas's rigid motions into soft vibrations and is fitted to calculated ones, so their prefactors are only typical ones. On 919 calculated states, most of them outside that fit, it misses the free energy's thermal part by 12% on average (about 13-fold in a rate at 280 °C), and by far more with bulky ligands, so it's shifted to match a like calculated state where there is one. For a bulky precursor that is bonded or reacting on an insulator's layer, that shift instead comes from fits of ours to how tightly its structure is held, made on about 4,000 calculated states. With each face left out in turn, they miss those states' thermal part by 5% on average (about threefold in a rate at 250 °C). They're less sure in the most crowded states, and at a top that is no saddle. Every site is taken to cover 0.2 nm², to match the calculated one, to ignore its neighbours and to trap each molecule that strikes it while it's empty. Desorption follows from that by detailed balance. “At once” marks a constant over kT/h, about 10¹³ s⁻¹, where this theory fails and no spread is given. A reaction's rate is how fast an unreacted site is converted for good, if that were its only reaction. A product can fall back until its by-product leaves, or until a further step uses it up, which is assumed to take a second. Only the time that a site spends unreacted is counted, so a rate can exceed that step's. A reaction with no barrier, whose product lies below the bound molecule, is taken straight from the gas, with no wait as that molecule, so its rate is an upper limit. A layer's group that leaves as a molecule counts as lost only once it's in the gas. The rate includes the wait for a molecule, so it can't exceed the collisions, and methods that all reach that limit may still differ on the barrier. Tunnelling, other conformers and a weakly bound molecule's free gliding are left out, so the spread isn't the whole error. These are single steps on an ideal face, and not rates of growth.", "celsius": [150, 250, 350], "pressures_Pa": {"precursor": 10, "inhibitor": 100, "co-reactant": 100}}, "surfaces": {"hydroxylated SiGe": {"is": "Si₀.₅Ge₀.₅(100), with OH on each dimer's Si and H on its Ge, on alternate sides of the row", "note": "The alloy is one random arrangement, with each layer half Ge and every dimer Si–Ge, whereas Ge gathers at a real face.", "slab's_band_edges_from_the_vacuum_eV": {"r²SCAN+rVV10": {"highest_filled": -4.72, "lowest_empty": -3.24}, "HSE06-D3(BJ)": {"highest_filled": -4.98, "lowest_empty": -3.09}}}, "HfO₂": {"is": "amorphous HfO₂ with 6.7 OH per nm²", "note": "This is one patch of 1.2 nm² of one glass, whose sites differ from each other and from other patches'.", "slab's_band_edges_from_the_vacuum_eV": {"r²SCAN+rVV10": {"highest_filled": -5.69, "lowest_empty": -1.4}, "HSE06-D3(BJ)": {"highest_filled": -6.39, "lowest_empty": -1.07}}}}, "precursor_on_the_clean_surfaces": {"hydroxylated SiGe": {"cell": "1.22 nm², 84 atoms before the gas, 2×2 k-points and 540 eV", "whole_molecule": {"held_by": "1 bond between its N and the face's Si, 1 bond between its Hf and the face's O and 1 hydrogen bond between its N and the face's H", "shortest_distances_Å": {"its N to the face's Si": 1.91, "its Hf to the face's O": 2.21, "its N to the face's H": 2.01}, "its_most_stretched_bond": "Hf–N, by 12%", "binding_energy_eV": {"r²SCAN+rVV10": -1.14, "rev-vdW-DF2": -0.9, "optB88-vdW": -1.18, "HSE06-D3(BJ)": -1.15, "ωB97M-V": -1.21, "spread": "0.31 eV (27%)"}, "vibrations": "calculated", "desorption": {"log10_rate_constant_per_second": {"r²SCAN+rVV10": [11.7, "at once", "at once"], "rev-vdW-DF2": ["at once", "at once", "at once"], "optB88-vdW": [11.1, "at once", "at once"], "HSE06-D3(BJ)": [11.5, "at once", "at once"], "ωB97M-V": [10.7, "at once", "at once"]}}}, "fastest_reaction_by_r²SCAN+rVV10_at_250_C": {"equation": "O–H* + Hf(NMe₂)₄ → O–Hf(NMe₂)₃* + HNMe₂", "doubts": ["Some of these results are doubtful; see the notes after them."], "sort": "exchange of its NMe₂ with the face's O–H", "desorption_barrier_of_the_by_product_eV": {"r²SCAN+rVV10": 0.83, "rev-vdW-DF2": 0.69, "optB88-vdW": 0.81, "HSE06-D3(BJ)": 0.71, "ωB97M-V": 0.89, "spread": "0.20 eV (24%)"}, "vibrations": "calculated", "notes_on_the_results": {"doubts": ["No barrier was found on the path to its product, so its rate is an upper limit."]}}, "other_reactions": [{"equation": "Ge–H* + Hf(NMe₂)₄ → Ge–Hf(NMe₂)₃* + HNMe₂", "r²SCAN+rVV10": {"the_same_with_the_product_settled_to_a_lower_form_which_the_rates_do_not_use_eV": -0.64}}]}, "HfO₂": {"cell": "1.19 nm², 105 atoms before the gas, 1×1 k-points and 540 eV", "doubts": ["Some of these results are doubtful; see the notes after them."], "whole_molecule": {"held_by": "1 bond between its Hf and the face's O, 1 bond between its N and the face's Hf and 1 hydrogen bond between its N and the face's H", "shortest_distances_Å": {"its Hf to the face's O": 2.13, "its N to the face's Hf": 2.33, "its N to the face's H": 1.88}, "its_most_stretched_bond": "Hf–N, by 11%", "bader_charge_of_the_bound_molecule_e": 0.07, "binding_energy_eV": {"r²SCAN+rVV10": -2.19, "rev-vdW-DF2": -1.83, "optB88-vdW": -2.14, "HSE06-D3(BJ)": -2.18, "ωB97M-V": -2.24, "spread": "0.41 eV (19%)"}, "vibrations": "calculated", "desorption": {"log10_rate_constant_per_second": {"r²SCAN+rVV10": [-2.5, 2.2, 5.5], "rev-vdW-DF2": [5.7, 8.3], "optB88-vdW": [-1.9, 2.7, 5.9], "HSE06-D3(BJ)": [-2.4, 2.3, 5.5], "ωB97M-V": [-3.2, 5.0]}}}, "fastest_reaction_by_r²SCAN+rVV10_at_250_C": {"equation": "O–H* + Hf(NMe₂)₄ → O–Hf(NMe₂)₃* + HNMe₂", "doubts": ["Some of these results are doubtful; see the notes after them."], "sort": "exchange of its NMe₂ with the face's O–H", "lengths_at_its_top_Å": {"O–H, parting": 1.1, "Hf–O, forming": 2.56}, "desorption_barrier_of_the_by_product_eV": {"r²SCAN+rVV10": 1.08, "rev-vdW-DF2": 0.94, "optB88-vdW": 1.08, "HSE06-D3(BJ)": 0.92, "ωB97M-V": 1.17, "spread": "0.25 eV (23%)"}, "vibrations": "calculated and estimated", "notes_on_the_results": {"doubts": ["Another proposed path, which might be lower, came to nothing in DFT."]}}, "other_reactions": [{"equation": "Hf(NMe₂)₄ → HfC₈H₂₄N₄(H)*, with what it took from the face in brackets", "no_result": "DFT followed it, but its top, its product or its rate was unsound, so its values are left out. As calculated it wasn't clearly faster than those that are given, though it might be."}, {"equation": "Hf(NMe₂)₄ → Hf(NMe₂)₃* + NMe₂*", "no_result": "DFT followed it, but its top, its product or its rate was unsound, so its values are left out. As calculated it wasn't clearly faster than those that are given, though it might be."}], "notes_on_the_results": {"doubts": ["The face has rearranged under the bound molecule, in that 1 of its Hf–O bonds parted. The binding includes that, and no barrier to it was searched for."]}}}, "inhibitor_on_the_clean_surfaces": {"hydroxylated SiGe": {"cell": "1.22 nm², 84 atoms before the gas, 2×2 k-points and 540 eV", "whole_molecule": {"held_by": "1 hydrogen bond between its N and the face's H", "shortest_distances_Å": {"its N to the face's H": 1.92}, "binding_energy_eV": {"r²SCAN+rVV10": -0.76, "rev-vdW-DF2": -0.72, "optB88-vdW": -0.86, "HSE06-D3(BJ)": -0.83, "ωB97M-V": -0.79, "spread": "0.14 eV (18%)"}, "vibrations": "calculated", "desorption": {"log10_prefactor_per_second_at_250_C": 17.5, "log10_rate_constant_per_second": {"r²SCAN+rVV10": [9.8, 11.3, 12.3], "rev-vdW-DF2": [10.2, 11.6, 12.6], "optB88-vdW": [8.6, 10.4, 11.5], "HSE06-D3(BJ)": [9.0, 10.7, 11.7], "ωB97M-V": [9.4, 11.0, 12.0], "spread": [1.6, 1.2, 1.1]}}}, "fastest_reaction_by_r²SCAN+rVV10_at_250_C": {"equation": "aniline → NHPh* + H*, by N–H scission, opening one of the face's Si–Ge bonds", "doubts": ["Some of these results are doubtful; see the notes after them."], "sort": "scission of its N–H bond", "lengths_at_its_top_Å": {"N–H, parting": 1.02, "Ge–Si, parting": 3.23, "H–Ge, forming": 2.54, "N–Si, forming": 1.95}, "reaction_energy_eV": {"r²SCAN+rVV10": -0.87, "rev-vdW-DF2": -0.71, "optB88-vdW": -0.89, "HSE06-D3(BJ)": -0.87, "ωB97M-V": -1.04, "spread": "0.33 eV (38%)"}, "vibrations": "calculated", "log10_prefactor_per_second_at_250_C": 12.0, "notes_on_the_results": {"doubts": ["By r²SCAN+rVV10 at 250 °C its product mostly falls back, so its rate rests on the assumed further step, and would be higher if that is quicker.", "A stretch of its way has no located saddle, and a higher one may lie there.", "Its reaction energy is that of a lower form of the product, to which no way was calculated."]}}, "other_reactions": [{"equation": "OH* + aniline → NHPh* + H₂O", "r²SCAN+rVV10": {"reaction_energy_with_the_by_product_in_the_gas_eV": 0.16}}, {"equation": "Ge–H* + aniline → Ge–NHPh* + H₂", "r²SCAN+rVV10": {"reaction_energy_with_the_by_product_in_the_gas_eV": -0.27}}]}, "HfO₂": {"cell": "1.19 nm², 105 atoms before the gas, 1×1 k-points and 540 eV", "whole_molecule": {"held_by": "1 bond between its N and the face's Hf and 1 hydrogen bond between its H and the face's O", "shortest_distances_Å": {"its N to the face's Hf": 2.45, "its H to the face's O": 1.93}, "bader_charge_of_the_bound_molecule_e": 0.05, "binding_energy_eV": {"r²SCAN+rVV10": -1.4, "rev-vdW-DF2": -1.18, "optB88-vdW": -1.42, "HSE06-D3(BJ)": -1.54}, "vibrations": "calculated", "desorption": {"log10_prefactor_per_second_at_250_C": 18.3, "log10_rate_constant_per_second": {"r²SCAN+rVV10": [3.1, 6.0, 8.0], "rev-vdW-DF2": [5.7, 8.1, 9.7], "optB88-vdW": [2.8, 5.8, 7.8], "HSE06-D3(BJ)": [1.4, 4.7, 6.9], "ωB97M-V": [1.9, 5.1, 7.2], "spread": [3.4, 2.8]}}}, "fastest_reaction_by_r²SCAN+rVV10_at_250_C": {"equation": "OH* + aniline → NHPh* + H₂O", "sort": "condensation of its N–H with the face's O–H group", "lengths_at_its_top_Å": {"N–H, parting": 1.44, "H–O, forming": 1.11, "Hf–N, forming": 2.28}, "reaction_energy_with_the_by_product_in_the_gas_eV": {"r²SCAN+rVV10": 0.28, "rev-vdW-DF2": 0.39, "optB88-vdW": 0.29, "HSE06-D3(BJ)": 0.1, "ωB97M-V": 0.25, "spread": "0.29 eV (104%)"}, "desorption_barrier_of_the_by_product_eV": {"r²SCAN+rVV10": 0.63, "rev-vdW-DF2": 0.58, "optB88-vdW": 0.65, "HSE06-D3(BJ)": 0.58, "ωB97M-V": 0.6, "spread": "0.07 eV (11%)"}, "vibrations": "calculated", "log10_prefactor_per_second_at_250_C": 13.2}, "other_reactions": [{"equation": "aniline → aniline*, which only swaps a proton with the face", "doubts": ["Some of these results are doubtful; see the notes after them."], "r²SCAN+rVV10": {"reaction_energy_eV": -1.37}, "notes_on_the_results": {"doubts": ["At 250 °C its product mostly falls back.", "Its saddle is very loose, or another motion's.", "Bonds other than its own changed too, and the energies include that.", "Its product is the whole molecule again, so its energy is no scission's, and its rate is only that of the swap."]}}]}}, "inhibitor_layers": {"hydroxylated SiGe": {"form": "a layer of C₆H₆N and H from aniline, held by N–Si bonds, in which each molecule has opened one of the face's own bonds (aniline → C₆H₆N* + H*)", "molecules_in_the_cell": 4, "molecules_per_nm2": 3.3, "height_Å": 3.8, "bonds_to_the_face": {"N–Si": {"for_each_molecule": 1.0, "mean_Å": 1.76}}, "share_of_the_face_hidden_from_above": 0.94, "widest_opening_from_above_Å": 1.2, "widest_opening_with_one_missing_Å": 3.9, "face's_protons_left_in_the_cell": {"O–H": 4}, "energy_of_adding_the_first_eV": {"r²SCAN+rVV10": -0.92, "rev-vdW-DF2": -0.76, "optB88-vdW": -0.96, "HSE06-D3(BJ)": -0.92, "ωB97M-V": -1.08, "spread": "0.32 eV (35%)"}, "notes_on_the_results": {"doubts": ["By r²SCAN+rVV10 this form wouldn't be taken up in 100 s at 100 Pa and then stay for a second, between 100 and 300 °C, so the layer may not form."]}}, "HfO₂": {"form": "a layer of C₆H₆N from aniline, held by N–Hf bonds, in place of some of the face's OH (aniline + OH* → C₆H₆N* + H₂O)", "molecules_in_the_cell": 5, "molecules_per_nm2": 4.2, "height_Å": 4.2, "bonds_to_the_face": {"N–Hf": {"for_each_molecule": 1.6, "mean_Å": 2.26}}, "share_of_the_face_hidden_from_above": 0.95, "widest_opening_from_above_Å": 1.2, "widest_opening_with_one_missing_Å": 2.3, "face's_protons_left_in_the_cell": {"O–H": 3}, "energy_of_adding_the_first_eV": {"r²SCAN+rVV10": 0.23, "rev-vdW-DF2": 0.34, "optB88-vdW": 0.24, "HSE06-D3(BJ)": 0.04, "ωB97M-V": 0.19, "spread": "0.30 eV (130%)"}, "loss_by_heat": {"equation": "C₆H₆N* + H* → aniline", "doubts": ["Some of these results are doubtful; see the notes after them."], "reaction_energy_with_the_by_product_in_the_gas_eV": {"r²SCAN+rVV10": 1.11, "rev-vdW-DF2": 0.84, "optB88-vdW": 1.06, "HSE06-D3(BJ)": 1.26, "ωB97M-V": 1.13, "spread": "0.42 eV (38%)"}, "vibrations": "calculated and estimated", "log10_rate_per_molecule_per_second": {"r²SCAN+rVV10": [4.8, 6.9], "rev-vdW-DF2": [6.7, 8.0], "optB88-vdW": [0.9, 4.2, 6.4], "HSE06-D3(BJ)": [0.2, 3.6, 5.9], "ωB97M-V": [0.3, 3.7, 6.0]}, "notes_on_the_results": {"doubts": ["A stretch of its way has no located saddle, and a higher one may lie there.", "Its top has no imaginary vibration among the atoms that were moved, so it's very flat, or needs more of the face to move.", "The layer is crowded, in that its weakest molecule gains 0.5 eV less than a lone one in r²SCAN+rVV10. Any one molecule's loss can relieve that, so a fast loss may only thin the layer."]}}, "loss_by_H₂O": {"equation": "C₆H₆N* + H₂O → aniline + OH*", "doubts": ["Some of these results are doubtful; see the notes after them."], "reaction_energy_with_the_by_product_in_the_gas_eV": {"r²SCAN+rVV10": -0.2, "rev-vdW-DF2": -0.23, "optB88-vdW": -0.03, "HSE06-D3(BJ)": 0.04, "ωB97M-V": -0.04, "spread": "0.27 eV (135%)"}, "vibrations": "calculated", "log10_rate_per_molecule_per_second": {"r²SCAN+rVV10": [4.2, 4.4, 4.0], "rev-vdW-DF2": [3.8, 3.4, 3.1], "optB88-vdW": [4.4, 4.0, 3.7], "HSE06-D3(BJ)": [3.1, 2.9, 2.7], "ωB97M-V": [3.3, 3.4, 3.1]}, "notes_on_the_results": {"doubts": ["A stretch of its way has no located saddle, and a higher one may lie there.", "One of its bonds parts where no saddle was located, so its saddle is that of another stage.", "The layer is crowded, in that its weakest molecule gains 0.5 eV less than a lone one in r²SCAN+rVV10. Any one molecule's loss can relieve that, so a fast loss may only thin the layer."]}}, "notes_on_the_results": {"doubts": ["At 200 °C, with the inhibitor at 100 Pa and what it gives off at 0.1 Pa, this layer's free energy is about 1.2 eV a cell above that of the clean face, by r²SCAN+rVV10 and a lone molecule's thermal terms. So it would fill only with more of the inhibitor, or less of that gas."]}}}, "precursor_on_a_full_layer": {"hydroxylated SiGe": "It wasn't calculated, since this layer isn't shown to stay at any of these temperatures, by any of the methods."}, "precursor_on_a_layer_with_one_molecule_missing": {"hydroxylated SiGe": "It wasn't calculated, since this layer isn't shown to stay at any of these temperatures, by any of the methods."}, "comparison": {"about": "These are calculated steps on ideal slabs, and no forecast of whether or where a film grows, even where the methods agree. A rule that we built on such steps called 22 of 50 published cases of selective deposition rightly (44%), where always saying “no selectivity” gets 25. What follows comes from the same states as the rates above. The precursor's uptake is how often an empty site gains it for at least a second. Where the bound molecule stays that long, every collision is assumed to count, less any that a calculated saddle before that state turns back. Otherwise it's the collisions times the chance of its likeliest reaction that leaves its central atom there. It has a range where a product can fall back or carry that atom off, or where the whole molecule, if it ignored its neighbours, would fill most sites but leaves within a second, as the further step that uses that state up takes a second or no time. Where r²SCAN+rVV10 has a by-product leave within that second, its calculated exit is the further step, and gives no range. By our own criterion the inhibitor stays where a lone molecule takes the layer's form within 100 s at 100 Pa, and then can't return to the gas within a second. A form that loses an H to a metal, or an acidic one to a bare metallic nitride's N or a metal's adsorbed O (whose hop to the metal is assumed), stays instead unless it's over 0.2 eV uphill in free energy, with that H adsorbed or gone as H₂ at 0.1 Pa, and always where we lack the H's energy. The layer is then taken to be complete, unless heat removes one of its molecules, or takes one over the top of a scission on a metal (other than a β hydrogen's), within a second, which may only thin it, and the precursor then has no rate. Nor has it where a form that wouldn't last crosses such a top, or loses one of two fragments other than H, sooner than it returns to the gas. Otherwise, where no form stays the surface is taken to be clean, though a few molecules may still break there, and where only another form does, whose layer wasn't calculated, the precursor has no rate. A layer is full by our own cut-off on what a further molecule gains, and a missing molecule's site is as it was before the inhibitor came. Further bonds, cross-links and reactions of a molecule's leftover ligands are left out, and only a few sorts of loss were searched. A form that has given off a by-product is assumed not to return, though on a hydroxylated oxide it might, by taking a neighbouring OH's proton.", "the_inhibitor's_fate": {"hydroxylated SiGe": {"r²SCAN+rVV10": ["reacts too slowly to stay", "doesn't stay", "doesn't stay"], "rev-vdW-DF2": ["doesn't stay", "doesn't stay", "doesn't stay"], "optB88-vdW": ["reacts too slowly to stay", "doesn't stay", "doesn't stay"], "HSE06-D3(BJ)": ["reacts too slowly to stay", "doesn't stay", "doesn't stay"], "ωB97M-V": ["reacts too slowly to stay", "doesn't stay", "doesn't stay"]}, "HfO₂": {"r²SCAN+rVV10": ["thins or decomposes", "thins or decomposes", "thins or decomposes"], "rev-vdW-DF2": ["thins or decomposes", "thins or decomposes", "thins or decomposes"], "optB88-vdW": ["thins or decomposes", "thins or decomposes", "thins or decomposes"], "HSE06-D3(BJ)": ["thins or decomposes", "thins or decomposes", "thins or decomposes"], "ωB97M-V": ["reacts too slowly to stay", "thins or decomposes", "thins or decomposes"]}}, "log10_of_the_precursor's_uptake_on_hydroxylated SiGe_over_that_on_HfO₂": {"without the inhibitor": {"r²SCAN+rVV10": [0.0, 0.0, 0.0], "rev-vdW-DF2": [0.0, 0.0, 0.2], "optB88-vdW": [0.0, 0.0, 0.0], "HSE06-D3(BJ)": [0.0, 0.0, 0.0], "ωB97M-V": [0.0, 0.0, 0.0], "spread": [0.0, 0.0, 0.2]}}, "at_250_C": {"the inhibitor": "By r²SCAN+rVV10, on hydroxylated SiGe the inhibitor doesn't stay, and on HfO₂ it thins or decomposes. On HfO₂ heat removes a better-held molecule of the layer in very roughly 10^-5 s (C₆H₆N* + H* → aniline, +1.1 eV). What that leaves can differ from the calculated gap. On HfO₂ H₂O removes a better-held molecule of the layer in very roughly 10^-4 s (C₆H₆N* + H₂O → aniline + OH*, -0.2 eV). What that leaves can differ from the calculated gap.", "without the inhibitor": "By r²SCAN+rVV10, on hydroxylated SiGe the precursor is taken up by reacting (O–H* + Hf(NMe₂)₄ → O–Hf(NMe₂)₃* + HNMe₂), at about 10^4 s⁻¹. On hydroxylated SiGe DFT didn't search for a barrier on the way to that path's start, so the rate may be too high. On HfO₂ the precursor is taken up by reacting (O–H* + Hf(NMe₂)₄ → O–Hf(NMe₂)₃* + HNMe₂), at about 10^4 s⁻¹. Its calculated uptake is within tenfold on the two by all 5 methods. It's over 1 s⁻¹ on both by all 5 methods."}}, "run_times": {"about": "Measured hours of all the calculations that this pair draws on, most of which other records share. A card is a GPU.", "programs": ["dft", "dft", "PET-MAD-S 1.6.0", "dft-python", "simple-dftd3 1.7"], "r²SCAN+rVV10": {"core_hours": 987.18}, "rev-vdW-DF2": {"core_hours": 50.65}, "optB88-vdW": {"core_hours": 46.51}, "HSE06-D3(BJ)": {"core_hours": 160.14, "card_hours": 0.3}, "ωB97M-V": {"core_hours": 784.51, "card_hours": 0.68}, "searches, and other runs": {"core_hours": 722.65, "card_hours": 0.58}}}